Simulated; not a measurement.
{"formula": "CsKEu2Bi2", "space_group": "P4mm", "property": "Mössbauer parameters", "of": {"nucleus": "151Eu"}, "method": {"name": "r²SCAN+rVV10", "program": "dft", "known_error": "In our tests its isomer shifts missed 26 measured ones by 1.3 mm/s on average, of a range of 14."}, "notes": ["The parameters are for atoms at rest. Velocities are for the γ ray of 21.54 keV. The coupling is eQVzz, for the ground level's tabulated quadrupole moment Q of +903 mb (Stone, IAEA, INDC(NDS)-0833, 2021).", "The isomer shift is against EuF₃, from the density at the nucleus by a straight line that is fitted to the measured shifts of 26 sites. It spreads the shifts of Eu(II) about half as widely again as they are measured. For Eu(III) it has held only in oxides and a fluoride. Beside Cl and Br, r²SCAN left that ion partly divalent, and its shift 4 mm/s too low. We haven't compared this nucleus's calculated couplings with measured ones.", "Spin–orbit coupling is left out, which can move the gradients at and beside Eu and Bi. In our tests it moved some heavy elements' by next to nothing, and Bi's in Bi₂Se₃ by over half.", "The gradients are those of the magnetic state, whose order, uneven filling of the orbitals or slight distortion can give a site a gradient or an asymmetry that the structure's symmetry forbids.", "The remaining notes are on the crystal's structure and ground state.", "r²SCAN can make the volume of a compound of divalent Eu 5% too small.", "r²SCAN puts europium's filled 4f states too high, so the real gap may be much wider than r²SCAN's.", "With spin–orbit coupling a gap in r²SCAN+rVV10 is usually too narrow, so it needn't be nearer the real one than the gap without.", "r²SCAN+rVV10 can choose the wrong magnetic order, or give one to a crystal that really has none."], "caution": "The crystal's structure or ground state is in some doubt; see the notes after the results.", "structure": {"cell": {"a": 5.566, "c": 8.747}, "sites": [["Cs", "1a", 0, 0, 0], ["K", "1b", 0.5, 0.5, 0.2648], ["Eu", "2c", 0.5, 0, 0.6337], ["Bi", "1a", 0, 0, 0.4293], ["Bi", "1b", 0.5, 0.5, 0.8422]], "relaxed_in": "r²SCAN+rVV10", "starting_structure": "a calculated one from the Open Quantum Materials Database"}, "values": {"sites": {"Eu": {"isomer_shift_mm_per_s": -9.5, "quadrupole_coupling_mm_per_s": 5.95, "Vzz_1e21_V_per_m2": 4.73, "asymmetry": 0.06, "Vzz_axis": "along c"}}}, "ground_state": {"method": "r²SCAN+rVV10", "program": "dft", "energy_above_hull_meV_per_atom": 43, "magnetic_order": "ferromagnetic", "kind_of_order_is_decided_in_this_method": false}, "notes_on_the_results": {"notes": ["No hyperfine field is given, since in our tests at Eu and Gd its contact part was 3 to 8 times the whole measured field.", "The remaining notes are on the crystal's structure and ground state.", "The magnetic order is undecided, since the lowest states are too close to rank with confidence.", "The gap depends on the order: in r²SCAN+rVV10 and on the same k-points, another state, with opposed spins and no net moment, has a gap that is 0.08 eV wider."]}, "run_times": {"this_property": ["r²SCAN+rVV10 single point with electric field gradients (6 atoms, 200 k-points, spin-polarised): 2.5 min on 4 vCPUs (Intel Xeon)."]}}